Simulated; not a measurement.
{"formula": "YRu2Zn2B", "space_group": "P4/mmm", "property": "Bader charges", "method": {"name": "r²SCAN, with Bader's analysis of the density", "program": "our DFT code", "known_error": "In our tests on over 100 crystals, our DFT code's and VASP's mean charges of an element differed by 0.01 e in the median, and by about 0.3 e at most, in perchlorates, where our DFT code's match a calculation with all the electrons."}, "notes": ["A Bader charge is not an oxidation state: in a salt it's usually smaller, and in an alloy it also counts how the atoms share the space.", "Our own script averages the atoms' charges, and gives any maximum of the density on a bond between two like atoms of a non-metal or metalloid to those atoms.", "Electrons between the atoms, as in an electride, count as an atom's unless the density has a maximum there."], "structure": {"cell": {"a": 4.176, "c": 5.296}, "sites": [["Y", "1a", 0, 0, 0], ["Ru", "2e", 0, 0.5, 0.5], ["Zn", "2h", 0.5, 0.5, 0.2289], ["B", "1b", 0, 0, 0.5]], "relaxed_in": "r²SCAN", "starting_structure": "a calculated one from the Alexandria database"}, "values": {"mean_charges_e": {"Y": 1.8, "Ru": -0.48, "Zn": -0.16, "B": -0.51}, "mean_basin_volumes_Å3": {"Y": 15.6, "Ru": 17.9, "Zn": 15.8, "B": 9.3}}, "ground_state": {"method": "r²SCAN", "program": "our DFT code", "energy_above_hull_meV_per_atom": 0, "magnetic_order": "none"}, "run_times": {"this_property": ["Our DFT code, r²SCAN single point with Bader charges (6 atoms, 972 k-points): 21 s on 4 vCPUs (AMD EPYC)."]}}